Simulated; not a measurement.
{"title": "Br• taking H from (*Ge)₃GeH, on Ge(111), with one H on each top Ge atom", "sort": "abstraction by a radical", "process": "chemical etching, by neutral molecules or atoms in a vacuum, with no ions, light or solvent", "equation": "(*Ge)₃GeH + Br(g) → (*Ge)₃Ge• + HBr(g)", "notation": "A star marks an atom that is bound to the rest of the solid, a dot a dangling bond, and (g) one molecule or atom in the gas.", "surface": "Ge(111), with one H on each top Ge atom.", "molecules": ["Br, bromine atom"], "series": [{"series": "A radical takes an atom from the surface (the surface: Ge(111), with one H on each top Ge atom; the site: 1; the bond: to H; the atom's end groups: H; the atom's bonds to the solid: 3)", "what_changes": "the etchant", "here": "Br"}, {"series": "A radical takes an atom from the surface (the etchant: Br; the atom's end groups: H; the atom's bonds to the solid: 3; the kind of bond: an end group's)", "what_changes": "the surface and its site", "here": "Ge(111), with one H on each top Ge atom; site 1; (*Ge)₃GeH; bond to H"}], "method": {"slab": "The slab was cut from the bulk crystal, with 3 bilayers and an H-capped back. The lowest bilayer and its H are held. For this record DFT relaxed all but the 27 held atoms of the slab's 72 (Ge₅₄H₁₈), in a periodic cell of 12.00 by 12.00 Å at 120° (1.25 nm²) that is 27.5 Å high. The cell's sides and the held atoms' places were set beforehand, with our DFT code, another plane-wave PAW code.", "dft": "Plane-wave PAW DFT in VASP 6.6.1, with a cutoff of 500 eV, a 2×2 mesh of k-points shifted from Γ by 0.5 and 0.5 of a step, Gaussian smearing of 0.01 eV and a dipole correction. Each gas is one molecule in a box, at the same cutoff. The PAW datasets are VASP's Br_GW, Ge_GW, Ge_d and H_GW, whose projectors are applied in real space on slabs. Of an element's two, the one with the d shell as valence is for its atoms in the bonds that the search named, those that leave, those bound to N, O or F before the step, and a gas's. Structures were converged on r²SCAN+rVV10's own forces, to 0.03 eV/Å unless a doubt says otherwise, by our optimiser, in which a learned potential only chooses the next point. Each energy is then a single point from a fresh start, with its total moment held at a whole number. Where a closed shell on a slab had orbitals that polarise easily, or a narrow gap, a start with opposed moments was tried too, and a triplet if that won, if the gap was narrow or, in r²SCAN+rVV10, if one atom had filled and empty levels close together. A molecule with a small gap was tried at other total moments. Other methods began from r²SCAN+rVV10's moments, and on a slab kept an open shell's total. The lowest state is given, and that search can miss a lower one. The values in HSE06-D3(BJ), rev-vdW-DF2 and RPBE are such single points on r²SCAN+rVV10's structures, and not those methods' own minima or saddles. RPBE has no dispersion term, so can put a state that dispersion binds, as it does a large adsorbed molecule, far too high. Short launches in RPBE start each run, seed its spins, and print the charges of r²SCAN+rVV10's orbitals, which they then hold still. Their energies and forces, of which VASP can warn, aren't used. HSE06's exact exchange is on VASP's coarser grid (PRECFOCK = Fast), which by an estimate puts about 1% of such cases off by 0.02 to 0.05 eV, or over 10% of a small value.", "search": "Paths were searched with the potential PET-MAD (PET-MAD-S 1.6, learned from r²SCAN without spin), with D3(BJ) added. From 1 choice of reacting atoms it relaxed 80 poses with the bonds half made, tried to climb from 5 of them to saddles, and drove the bonds from 10 other starts, and found 10 paths, repeats included. One of the lowest paths was then tried in DFT. A lower path, or another reaction altogether, may exist. Any barrier between the gas and the path's start wasn't searched for in DFT. Beside those counts, a second search from 25 new starts, with another learned potential, offered DFT one further path. The lowest product was also sought by a second search, from new starts.", "clusters": "A value “on a cluster” is the slab's in HSE06-D3(BJ), plus the named method's less HSE06-D3(BJ)'s on H10BrGe4, which is cut from each structure around the reacting atoms, with H on its 9 cut bonds. A gas is its own cluster. Those runs are PySCF's, all-electron and scalar-relativistic (X2C), with density fitting and no counterpoise correction. The functionals are in x2c-TZVPPall with added diffuse functions, and the VV10 and rVV10 terms are evaluated on densities that were converged without them. CCSD(T) is on restricted Hartree–Fock orbitals in x2c-TZVPPall, with a frozen core, and without the empty natural orbitals that MP2 and HSE06 hardly fill. MP2 adds those orbitals and the step to x2c-QZVPPall with diffuse functions, without extrapolating. Whatever the cluster leaves out, such as most of a molecule's binding by dispersion, stays the hybrid's. As a test of the cut, the change from r²SCAN+rVV10 to HSE06-D3(BJ) in the reaction energy differs by 0.02 eV between cluster and slab, or 3% of that value. In six steps of deposition, ωB97M-V's values on a cluster lay a mean 0.07 eV (6%) from its values on the whole slab in our DFT code, mostly binding more, and 0.19 eV (25%) for one adsorption.", "zero_point_terms": "They are harmonic, from the vibrations of 6 atoms at and around the reacting bonds, with all the others held. DFT's are from central differences of 0.03 Å, which soften the turning of an X–H, so that a free H₂'s or HF's reads up to about 200i cm⁻¹. "}, "known_errors": ["For five abstractions of H from silanes and germane by H or Br atoms in the gas, whose measured activation energies are 0.03 to 0.22 eV, r²SCAN+rVV10 and HSE06-D3(BJ) gave no barrier, and CCSD(T) on r²SCAN+rVV10's paths was 67% too low, so all missed our mark. These checks, and any counts of repeated searches, are from calculations in our DFT code, another code. The quickest 26 of 28 steps that were searched afresh in both codes had the same sort of outcome, though in one a search found only a part of the path. Their r²SCAN+rVV10 barriers and other energies differed by a mean 0.018 eV (under 2%), and by at most 0.05 eV but for two reaction energies (0.13 and 0.28 eV), whose searches probably found different products. The other 2 weren't compared.", "In a random 44 steps with a whole barrier, a harder search from another seed moved that by a mean 0.04 eV (3%), and lowered no highest saddle by over 0.05 eV, but in two it found only a barrier 0.3 or 0.5 eV (5 or 48%) higher. Of eight with a partial or stray path, it lowered one by 1.05 eV (75% of those barriers' mean). Of 11 with no barrier, it gave a saddle in one. ", "Energies are electronic ones, extrapolated to no smearing, with no zero-point, thermal or entropy terms and no spin–orbit coupling. They hold for this slab and coverage, and the slab's size wasn't varied for this case."], "doubts": ["Semilocal DFT spreads an unpaired electron too widely, which usually lowers a radical's barriers, and can remove them.", "Spin–orbit coupling is left out. It lowers a free halogen atom more than a bound one, so energies from the gas are too low, slightly for Cl and most for I."], "reacting_bonds": {"mechanism_searched": "The radical takes H from Ge, and leaves with it.", "site_and_mechanism": "directly", "bonds_to_form": ["Br73–H64"], "bonds_to_break": ["Ge46–H64"]}, "outcome": "No barrier was found along this path. DFT followed it downhill to the reacted state. It starts 0.44 eV below the reactants apart, with the gas's nearest atom 3.2 Å from one of the surface's. The step's largest rise is from the path's end to the products apart.", "values": [{"quantity": "barrier from the path's start to its end", "definition": "No saddle was found, in r²SCAN+rVV10. The other methods didn't test that.", "eV": {"r²SCAN+rVV10": 0.0}}, {"quantity": "largest rise", "definition": "Each method's own largest rise from one state to a later one, between the reactants and the products, among the states that it calculated. In r²SCAN+rVV10 it's from the path's end to the products apart.", "eV": {"r²SCAN+rVV10": 0.27, "CCSD(T) on a cluster": 0.15, "HSE06-D3(BJ)": 0.31, "rev-vdW-DF2": 0.28, "RPBE": 0.02, "ωB97M-V on a cluster": 0.15}, "agreement": "The slab's 3 methods with dispersion span 0.04 eV, or 15% of r²SCAN+rVV10's value.", "zero_point_term_to_add_eV": {"r²SCAN+rVV10": 0.0}}, {"quantity": "reaction energy", "definition": "The energy of the products apart less that of the reactants apart. It's negative where the step releases energy. The surface after was relaxed from this path's end, and may not be in its lowest form.", "eV": {"r²SCAN+rVV10": -0.84, "CCSD(T) on a cluster": -0.69, "HSE06-D3(BJ)": -0.8, "rev-vdW-DF2": -0.9, "RPBE": -0.91, "ωB97M-V on a cluster": -0.69}, "agreement": "The slab's 3 methods with dispersion agree on the sign, and span 0.10 eV, or 12% of r²SCAN+rVV10's value. RPBE, without dispersion, has the same sign as r²SCAN+rVV10.", "zero_point_term_to_add_eV": {"r²SCAN+rVV10": -0.04}}, {"quantity": "reaction energy before anything leaves", "definition": "The energy of the path's end less that of the reactants apart.", "eV": {"r²SCAN+rVV10": -1.1, "CCSD(T) on a cluster": -0.85, "HSE06-D3(BJ)": -1.11, "rev-vdW-DF2": -1.18, "RPBE": -0.94, "ωB97M-V on a cluster": -0.84}, "agreement": "The slab's 3 methods with dispersion agree on the sign, and span 0.08 eV, or 7% of r²SCAN+rVV10's value. RPBE, without dispersion, has the same sign as r²SCAN+rVV10.", "zero_point_term_to_add_eV": {"r²SCAN+rVV10": -0.04}}, {"quantity": "desorption energy of what leaves", "definition": "The energy of the products apart less that of the path's end. It includes the surface's relaxation afterwards, and no barrier to it was searched for.", "eV": {"r²SCAN+rVV10": 0.27, "CCSD(T) on a cluster": 0.15, "HSE06-D3(BJ)": 0.31, "rev-vdW-DF2": 0.28, "RPBE": 0.02, "ωB97M-V on a cluster": 0.15}, "agreement": "The slab's 3 methods with dispersion agree on the sign, and span 0.04 eV, or 15% of r²SCAN+rVV10's value.", "zero_point_term_to_add_eV": {"r²SCAN+rVV10": 0.0}}], "notes": ["A separate search over sites and conformers found no product of this equation alone that lies more than 0.05 eV below this path's."], "states": {"about": "All of these are r²SCAN+rVV10's, unless a key names another method. An atom's number is its place in the cell, and a bonded neighbour is any atom within about 1.3 times the sum of the covalent radii, which at a saddle can be a mere contact. Energies count from the surface before the step, with any arriving gas far away. Stiff vibrations are the harmonic ones above 1300 cm⁻¹, of the atoms around the reacting bonds alone. An atom's moment is that within its Voronoi cell. A slab's gap and edges are those of the whole thin slab at its k-points, surface states and underside included, so they aren't the material's own. Those points omit Γ, so they can overstate even the slab's gap, and serve only to compare states. Where a molecule has no bound empty level, its LUMO is a state of its box. The dipole is the whole cell's, and is positive where its positive end is on top. Bader's charges are left out where their basins were doubtful, and on a slab with covalent bonds between like atoms, where their signs can mislead. Hirshfeld's are on another scale, and are usually several times smaller. ", "in_order": [{"state": "the surface before the step", "is": "a minimum", "lengths_Å": {"Ge46–H64": 1.54}, "stiff_vibrations_per_cm": [2037], "bonded_neighbours_Å": {"Ge46": "H64 1.54, Ge40 2.44, Ge39 2.44, Ge37 2.44", "H64": "Ge46 1.54"}, "hirshfeld_charges_e": {"Ge46": 0.05, "H64": -0.06}, "gap_eV": {"r²SCAN+rVV10": 1.49, "HSE06-D3(BJ)": 1.82}, "band_edges_from_the_vacuum_eV": {"r²SCAN+rVV10": {"highest_filled": -4.69, "lowest_empty": -3.2}, "HSE06-D3(BJ)": {"highest_filled": -4.87, "lowest_empty": -3.05}}, "dipole_e_Å": 0.0}, {"state": "the arriving gas", "is": "an atom of Br", "bonded_neighbours_Å": {"Br73": "none"}, "hirshfeld_charges_e": {"Br73": 0.0}, "moments_muB": {"molecule": 1.0, "Br73": 1.0}}, {"state": "the path's start", "is": "no minimum, but the point from which DFT's free relaxation began, as the potential's search placed it", "energy_eV": -0.44, "lengths_Å": {"Br73–H64": 3.17, "Ge46–H64": 1.54}}, {"state": "the path's end", "is": "a minimum", "energy_eV": -1.1, "lengths_Å": {"Br73–H64": 1.5, "Ge46–H64": 2.09}, "stiff_vibrations_per_cm": [1716], "bonded_neighbours_Å": {"Ge46": "Ge39 2.43, Ge40 2.43, Ge37 2.44", "H64": "Br73 1.50", "Br73": "H64 1.50"}, "hirshfeld_charges_e": {"Ge46": 0.03, "H64": 0.0, "Br73": -0.12}, "moments_muB": {"cell": 1.0, "Ge46": 0.35, "H64": 0.16, "Br73": 0.15}, "gap_eV": {"r²SCAN+rVV10": 0.39, "HSE06-D3(BJ)": 0.72}, "dipole_e_Å": -0.32}, {"state": "the surface after the step", "is": "a minimum", "bonded_neighbours_Å": {"Ge46": "Ge39 2.44, Ge40 2.44, Ge37 2.44"}, "hirshfeld_charges_e": {"Ge46": 0.01}, "moments_muB": {"cell": 1.0, "Ge46": 0.6}, "gap_eV": {"r²SCAN+rVV10": 0.58, "HSE06-D3(BJ)": 0.92}, "band_edges_from_the_vacuum_eV": {"r²SCAN+rVV10": {"highest_filled": -4.71, "lowest_empty": -4.13}, "HSE06-D3(BJ)": {"highest_filled": -4.88, "lowest_empty": -3.96}}, "dipole_e_Å": -0.03}, {"state": "the leaving gas", "is": "a molecule of HBr", "lengths_Å": {"Br73–H64": 1.42}, "stiff_vibrations_per_cm": [2649], "bonded_neighbours_Å": {"H64": "Br73 1.42", "Br73": "H64 1.42"}, "hirshfeld_charges_e": {"H64": 0.09, "Br73": -0.09}, "homo_lumo_gap_eV": {"r²SCAN+rVV10": 6.78, "HSE06-D3(BJ)": 7.31}}]}, "structures": {"about": "Positions in Å of the reacting groups and the atoms that hold them, with the vacuum along +z. The minima and saddles are r²SCAN+rVV10's. The slab is periodic in its plane, so two bonded atoms may be printed a cell apart.", "the path's start": "Ge37 2.04 8.06 14.07; Ge39 4.03 4.62 14.07; Ge40 6.02 8.07 14.07; Ge46 4.03 6.92 14.89; H64 4.02 6.91 16.43; Br73 3.60 6.83 19.57", "the path's end": "Ge37 1.99 8.10 14.06; Ge39 4.00 4.61 14.06; Ge40 6.01 8.10 14.06; Ge46 4.00 6.93 14.78; H64 3.73 7.15 16.84; Br73 3.39 7.50 18.26"}, "run_times": ["search for the step's paths with the learned potential PET-MAD and D3(BJ) (73 atoms): 124 s on 16 vCPUs (AMD EPYC).", "starts for a second search with the learned potential PET-MAD and D3(BJ) (73 atoms): 94 s on 8 vCPUs (AMD EPYC).", "searches for saddles and their ends with a learned potential, and not DFT (73 atoms): 6 s on one shared H100.", "single points on a second search's paths with the learned potential PET-MAD and D3(BJ) (73 atoms): 57 s on 4 vCPUs (AMD EPYC).", "search for the lowest product with the learned potential PET-MAD and D3(BJ) (73 atoms): 81 s on 16 vCPUs (AMD EPYC).", "first guesses at the step's saddles with the learned potential PET-MAD and D3(BJ) (73 atoms): 69 s on 16 vCPUs (Intel Xeon).", "relaxations with a learned potential, and not DFT (71 atoms): 2 s on one shared H100.", "checks of the proposed structures with the learned potential PET-MAD and D3(BJ) (73 atoms): 23 s on 8 vCPUs (Intel Xeon).", "single points of a molecule or a capped cluster in HSE06-D3(BJ), ωB97M-V, r²SCAN+rVV10, in a triple-zeta basis, in PySCF, 5 runs (1 to 15 atoms): 11 to 350 s each on 8 vCPUs (AMD EPYC, Intel Xeon).", "CCSD(T) of a molecule or a capped cluster in a triple-zeta basis, with MP2 in a quadruple-zeta one, in PySCF, 2 runs (13 to 14 atoms): 412 to 1,324 s each on 16 vCPUs (AMD EPYC).", "CCSD(T) of a molecule or a capped cluster in a triple-zeta basis, with MP2 in a quadruple-zeta one, in PySCF, 2 runs (1 to 2 atoms): 9 to 15 s each on 8 vCPUs (AMD EPYC, Intel Xeon).", "CCSD(T) of a molecule or a capped cluster in a triple-zeta basis, with MP2 in a quadruple-zeta one, in PySCF (15 atoms): 3,985 s on 32 vCPUs (AMD EPYC)."]}